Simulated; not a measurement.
{"formula": "SrAu2", "space_group": "Imma", "property": "surface energy and work function", "of": {"face": "(0 1 1)", "termination": "SrAu, with Au at 0.94 Å beneath it as cut"}, "method": {"name": "r²SCAN on a slab", "program": "dft", "known_error": "In our r²SCAN tests, work functions were 0.2 eV too low on average and up to 0.7 (37 faces of 16 crystals), and five elements' mean surface energies within 21% of measurement; compounds' are untested."}, "notes": ["The surface stress is rough: in our test on one face of a metal, it went from 0.8 to 1.9 N/m with the mesh and the thickness.", "The cut breaks 22.5 Sr–Au (3.31 to 3.41 Å), 3.8 Au–Au (2.77 Å) and 3.8 Sr–Sr (3.82 Å) bonds per nm², for the two new faces together.", "The slab is bare and stoichiometric. A learned potential (PET-OMat) chose its cut and starting positions, from which r²SCAN relaxed it. A reconstruction may have been missed, and no other thickness was tried.", "The values leave out spin–orbit coupling."], "structure": {"cell": {"a": 4.761, "b": 7.549, "c": 8.247}, "sites": [["Sr", "4e", 0, 0.25, 0.0365], ["Au", "8h", 0, 0.0418, 0.6638]], "relaxed_in": "r²SCAN", "starting_structure": "a measured one from the Crystallography Open Database", "slab": {"atoms": 18, "thickness_A": 16.7, "surface_cell": {"a": 4.76, "b": 6.08, "gamma": 66.9}}}, "values": {"surface_energy_J_per_m2": 0.63, "work_function_eV": 2.83, "tensile_surface_stress_averaged_over_directions_N_per_m": 0.2, "outer_atoms_move_out_from_slab_middle_A": {"Sr": -0.05, "Au": -0.15}}, "ground_state": {"method": "r²SCAN", "program": "dft", "energy_above_hull_meV_per_atom": 0, "magnetic_order": "none"}, "notes_on_the_results": {"notes": ["Another cut of this face gives 0.64 J/m²."]}, "run_times": {"this_property": ["The learned potential PET-OMat, first guess at the structure, which DFT may not use (6 atoms): 12 s on 4 vCPUs (AMD EPYC).", "The learned potential PET-OMat, screening and relaxations of candidate slabs, 4 runs (at most 112 atoms): from 28 s (1 face) to 1.8 min (12 faces) on 16 vCPUs, summing to 3.4 min.", "r²SCAN relaxation in a fixed cell (18 atoms, 64 k-points, cell with vacuum, 4 steps): 2.2 min on 4 vCPUs (Intel Xeon Platinum 8259CL).", "r²SCAN relaxation in a fixed cell, 5 runs (cell with vacuum): from 29 s (24 atoms, 40 k-points, 4 steps) to 38 s (24 atoms, 36 k-points, 4 steps) on 16 vCPUs (AMD EPYC), summing to 2.7 min.", "r²SCAN single point, 3 runs: from 27 s (6 atoms, 12×12×12 k-mesh) to 99 s (18 atoms, 144 k-points, cell with vacuum) on 4 vCPUs, summing to 3.5 min.", "r²SCAN single point, 6 runs: from 20 s (6 atoms, 1,536 k-points) to 55 s (24 atoms, 96 k-points, cell with vacuum) on 16 vCPUs (AMD EPYC), summing to 3.8 min.", "Together these used 3.0 vCPU-hours.", "These runs were for 6 cuts of its faces together."]}}